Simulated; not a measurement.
{"formula": "CsEuS2", "space_group": "R-3m", "property": "Mössbauer parameters", "of": {"nucleus": "151Eu"}, "method": {"name": "r²SCAN+rVV10", "program": "dft", "known_error": "In our tests its isomer shifts missed 26 measured ones by 1.3 mm/s on average, of a range of 14."}, "notes": ["The parameters are for atoms at rest. Velocities are for the γ ray of 21.54 keV. The coupling is eQVzz, for the ground level's tabulated quadrupole moment Q of +903 mb (Stone, IAEA, INDC(NDS)-0833, 2021).", "The isomer shift is against EuF₃, from the density at the nucleus by a straight line that is fitted to the measured shifts of 26 sites. It spreads the shifts of Eu(II) about half as widely again as they are measured. For Eu(III) it has held only in oxides and a fluoride. Beside Cl and Br, r²SCAN left that ion partly divalent, and its shift 4 mm/s too low. We haven't compared this nucleus's calculated couplings with measured ones.", "Spin–orbit coupling is left out, which can move the gradients at and beside Eu. In our tests it moved some heavy elements' by next to nothing, and Bi's in Bi₂Se₃ by over half.", "The gradients are those of the magnetic state, whose order, uneven filling of the orbitals or slight distortion can give a site a gradient or an asymmetry that the structure's symmetry forbids.", "In a metal, Eu that is really trivalent or of intermediate valence can come out too nearly divalent, with a shift that is several mm/s too low.", "The remaining notes are on the crystal's structure and ground state.", "r²SCAN can make the volume of a compound of divalent Eu 5% too small. It also binds trivalent Eu too weakly, by about 0.6 eV for each Eu atom beyond its usual error, in our test against measurement."], "caution": "The crystal's structure or ground state is in some doubt; see the notes after the results.", "structure": {"cell": {"a": 4.202, "c": 23.8}, "sites": [["Cs", "3a", 0, 0, 0], ["Eu", "3b", 0, 0, 0.5], ["S", "6c", 0, 0, 0.2277]], "relaxed_in": "r²SCAN+rVV10", "starting_structure": "a calculated one from the Materials Project"}, "values": {"sites": {"Eu": {"isomer_shift_mm_per_s": -2.1, "quadrupole_coupling_mm_per_s": null}}}, "ground_state": {"method": "r²SCAN+rVV10", "program": "dft", "energy_above_hull_meV_per_atom": 30, "magnetic_order": "ferromagnetic", "kind_of_order_is_decided_in_this_method": false}, "notes_on_the_results": {"notes": ["At Eu the calculation gives a quadrupole coupling eQVzz of +7.63 mm/s, from Vzz = +6.07 along c and η = 0, with Vzz in 10²¹ V/m².", "No quadrupole coupling is given as a value, since the f shell isn't half full, and this calculation can't be relied on for which of its orbitals are filled.", "No hyperfine field is given, since in our tests at Eu and Gd its contact part was 3 to 8 times the whole measured field.", "The remaining notes are on the crystal's structure and ground state.", "Its Eu has a moment of about 6 μB, which marks it as trivalent, or nearly so. The real trivalent ion has no moment in its ground state, since its orbital moment, which is left out here, cancels its spin. r²SCAN+rVV10 also puts its one empty majority-spin 4f level at or just above the Fermi level, which closes any real gap or makes it far too narrow.", "The magnetic order is undecided, since the lowest states are too close to rank with confidence.", "r²SCAN puts europium's filled 4f states too high, which often closes a gap, and then makes its magnetic order unreliable. In that functional the crystal's electrons nearly fill whole bands, so the real one may well be a semiconductor.", "r²SCAN+rVV10 can choose the wrong magnetic order in a metal."]}, "run_times": {"this_property": ["r²SCAN+rVV10 single point with electric field gradients, 2 runs (4 atoms, spin-polarised): 49 s (4,000 k-points) and 1.7 min (10,584 k-points) on 16 vCPUs (AMD EPYC)."]}}